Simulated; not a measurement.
{"property": "capture of carriers at a defect's level", "host": "polar orthorhombic HfO₂", "formula": "HfO2", "space_group": "Pca2_1", "defect": "C on a site of O", "symbol": "C_O", "level": "(0/-1)", "lies_on": "site 1 of O's 2 kinds (3 Hf at a mean 2.10 Å in the crystal)", "series": ["Capture at the levels of C_O in polar orthorhombic HfO₂", "Capture at the (0/-1) level of C_O in polar orthorhombic HfO₂, alone and with a neighbouring defect", "Capture at the (0/-1) level of defects on a site of O in polar orthorhombic HfO₂", "Capture at the (0/-1) level of C on an anion's site, in several hosts"], "method": "Every value is calculated by DFT, and not measured, in our plane-wave PAW DFT code. Each is under its method's name: the screened hybrid HSE06; DD-r²SCAN, which is r²SCAN with a share of 1/ε∞ = 0.212 of unscreened exact exchange; the middle-range hybrid HISS; or plain r²SCAN, whose gap is too narrow. The cell has 144 sites, on r²SCAN's lattice, with one mean-value k-point and smooth cutoffs centred on 510 eV (HSE06 and HISS) and 540 eV (DD-r²SCAN and r²SCAN). Each charge's start came from a search of many sites, shapes and spins in r²SCAN and HSE06, on an earlier build. HSE06 relaxed those starts. To find two states that a downhill path joins, one charge's structure is then given the other charge and relaxed. Each method relaxed both states at those spins, and followed each along the line through the minima, with closed shells kept unpolarised. Lower electronic states were searched for at both minima's structures, and not at the other points. The points take a looser SCF tolerance than the default, which moved a test's energy by under 0.2 meV. Where the carrier leaves its orbital on the defect, the difference of the two curves is extended as a straight line. Levels have Kumagai and Oba's correction (Phys. Rev. B 89, 195205), and count from that method's own band edges. The ions beyond the cell are added, as a second vibration that a point charge displaces, to the relaxation energies, Huang–Rhys factors, light, barriers and cross-sections. Cross-sections follow Alkauskas, Yan and Van de Walle (Phys. Rev. B 90, 075202), on each method's anharmonic curves. All take HSE06's electron–phonon coupling with the bands within 26 meV of the edge, uncorrected for the cell's charge, and a point charge's Sommerfeld factor at HSE06's harmonic mean mass. That analysis is by our own code. There is no spin–orbit coupling, dispersion term, vibrational entropy or narrowing of the gap by vibrations.", "lab_check": {"result": "This kind missed most of the marks that were set before it was compared with measurements. Only its levels passed. The figures are HSE06's, mostly for Si, Ge and GaN, and no gate oxide or silicon nitride was checked.", "levels": "Passed in HSE06 and DD-r²SCAN, and missed in the other two. 55 of 57 were found, and missed by 0.13 eV on average (10% of the gap), and by up to 0.67. DD-r²SCAN's missed by 0.13, HISS's by 0.18 and r²SCAN's by 0.28. Differences within a host missed by 0.14 eV, which is 90% of their mean size, though those over 0.2 eV had the right sign in 93% of pairs. The only three in oxides (Ga₂O₃ and ZnO) were all about 0.4 eV too shallow (34 to 71% of their depth). HSE06's gaps of GaN and AlN are 8% too narrow, and the other hybrids' 5 to 16% too wide. Oxides' gaps may be further off.", "relaxation_energies": "Missed. 20 were too large by 0.17 eV on average (53% of the measured mean), as an offset and not a factor, and the other hybrids' were larger still. In GaN about 0.07 eV of that comes from how the measured ones are defined. Changes within a host were good to 28%, and those over 0.1 eV had the right sign in 96% of pairs. Ten phonon energies were 37% too low, largely as they leave out the ions beyond the cell.", "light": "Missed. All 16 energies were too low, by 0.45 eV on average (17%; DD-r²SCAN's missed by 12% and HISS's by 11%) and by up to 1.3 in ZnO, though changes over 0.2 eV within a host all had the right sign. Ten widths in GaN were within 11% on average, but their order was unreliable.", "cross_sections": "Missed badly. 30 of 44 got a value. The 16 that release under three times their relaxation energy were off by a median factor of 10, and by up to 10⁵. The other 14 were off by a median factor of about 6,000, and by up to 10¹⁰ or more, nearly all too low, as were all 7 at attractive centres.", "barriers": "Missed. The cross-sections' own had a value for only 11, which missed by 0.02 eV on average, or as much as their size. Of the 16 classical barriers on the curves, 8 were under 0.1 eV, and the rest were 0.12 to 2.3 eV. So a high barrier or a small cross-section here doesn't show that the real capture is slow."}, "known_error": "A random sample, of 69 levels of 25 defects, was repeated in HSE06 in a cell about twice as large, at one k-point. In gaps over 2 eV the levels moved by 0.3% of the gap on average, the relaxation energies by 1.5% of their mean and the barriers by 5% of theirs. In narrower gaps those were 1.3%, 7% and 27%, the last mostly in a few cases. Cross-sections typically moved under twofold, but at worst by over 10⁵ (in Ge). By the later, fuller set of those repeats, about one in nine distances between the minima, and one in seven Huang–Rhys factors, moved by 10% or more. Searching 26 crossings in all coordinates changed their barriers by about 20% of their mean, and lowered 5 by over 0.1 eV. In a small cell, VASP's HSE06 repeated 172 sums of the two relaxation energies to 0.3% of their mean in the wider gaps, and to 0.5% in the narrower. In one more it ended in another electronic state, and was 55% higher. A barrier that rests on an extended curve is rough. Searching 61 defects again, with three times the random moves, found a lower state at 7 of their 183 stable charges (4%).", "definitions": "Q is the mass-weighted distance along the straight line from the higher charge's minimum (x = 0) to the lower's (x = 1). A charge's relaxation energy is its energy at the other's structure above its own minimum. Its phonon energy is from the cell's curvature along Q about that minimum, and its Huang–Rhys factor counts the phonons in its relaxation. A barrier on the curves is the least classical energy at which the two states meet, with the carrier at its band's edge. Tunnelling or a crossing off the line can make a real activation energy far lower, and a repulsive centre's field adds to it. Marcus's is (released − λ)²/4λ, for the mean relaxation energy λ, where the two are within twofold. A capture is inverted if it releases more than the final charge's relaxation energy. Light's energies are vertical ones, between the level and that band's edge. They're given where they lie in the gap and both charges keep the carrier on the defect, and don't show that it glows. A width is at half height, for a Gaussian. It takes one vibration along the line for all those in the cell, and so is narrower than they would give wherever soft and stiff ones both take part. A cross-section is for direct capture by many phonons alone, into one final structure, and is the coefficient over √(3kT/m), with the density-of-states mass. It leaves out capture through excited or hydrogen-like states, other vibrations, Auger capture and light, so a real one can be far larger. The carrier is taken to be in its band, though many oxides trap holes by themselves. A host's atom between the sites, with an empty site beside it, has sometimes just swung aside by about 1 Å, with its bonds whole. A small v is a vacancy.", "notes_with_values_in_HSE06_unless_they_name_another_method": ["Some of these results are doubtful; see the notes after them."], "band_gap_eV": {"HSE06": 6.09, "DD-r²SCAN": 6.88, "HISS": 6.97, "r²SCAN": 4.94}, "level_above_valence_band_eV": {"HSE06": 3.13, "DD-r²SCAN": 3.35, "HISS": 3.64, "r²SCAN": 2.15}, "distance_between_the_minima_u½Å": {"HSE06": 5.91, "DD-r²SCAN": 5.81, "HISS": 5.82, "r²SCAN": 5.76}, "longest_move_of_an_atom_Å": {"HSE06": 0.63, "DD-r²SCAN": 0.64, "HISS": 0.66, "r²SCAN": 0.61}, "part_of_each_relaxation_energy_from_ions_beyond_the_cell_eV": 0.29, "states": [{"charge": 0, "net_spin_μB": 0, "structure_in_HSE06": "One C lies 0.57 Å from a 3-fold site of O, with 1 O at 1.57 Å and 4 Hf at 2.16 to 2.69 Å. Of the host's other atoms, these have drawn apart: Hf–O from 2.14 to 2.83 Å.", "relaxation_energy_eV": {"HSE06": 1.34, "DD-r²SCAN": 1.27, "HISS": 1.31, "r²SCAN": 1.11}, "phonon_energy_meV": {"HSE06": 48, "DD-r²SCAN": 46, "HISS": 50, "r²SCAN": 42}, "Huang_Rhys_factor": {"HSE06": 25.0, "DD-r²SCAN": 25.0, "HISS": 24.0, "r²SCAN": 23.0}}, {"charge": -1, "net_spin_μB": 1, "structure_in_HSE06": "One C lies on a 3-fold site of O, with 3 Hf at 2.09 to 2.16 Å and 1 O at 2.63 Å.", "relaxation_is_a_rough_one_from_an_extended_curve_in": "HSE06 and r²SCAN", "relaxation_energy_eV": {"HSE06": 3.37, "DD-r²SCAN": 3.4, "HISS": 3.51, "r²SCAN": 3.26}, "phonon_energy_meV": {"HSE06": 33, "DD-r²SCAN": 35, "HISS": 36, "r²SCAN": 33}, "Huang_Rhys_factor": {"HSE06": 96.0, "DD-r²SCAN": 93.0, "HISS": 93.0, "r²SCAN": 93.0}}], "electron_capture": {"reaction": "C_O(0) + e⁻ → C_O(-1)", "centre": "neutral", "energy_released_eV": {"HSE06": 2.96, "DD-r²SCAN": 3.53, "HISS": 3.33, "r²SCAN": 2.79}, "barrier_rests_on_an_extended_curve_in": "HSE06, DD-r²SCAN, HISS and r²SCAN", "barrier_on_the_curves_eV": {"HSE06": 0.03, "DD-r²SCAN": 0.0, "HISS": 0.03, "r²SCAN": 0.03}, "emitted_light_eV": {"DD-r²SCAN": 0.12}, "absorbed_light_that_frees_the_carrier_eV": {"HSE06": 4.3, "DD-r²SCAN": 4.8, "HISS": 4.63, "r²SCAN": 3.9}, "direct_multiphonon_cross_section_at_300_K_cm²": {"HSE06": 9.8e-15, "DD-r²SCAN": 2.1e-14, "HISS": 8.2e-15, "r²SCAN": 7.6e-15}, "its_range_among_the_hybrids_in_decades": 0.4, "in_HSE06": {"coupling_eV_per_u½Å": 0.017, "coupling_taken_at": "C_O(-1)", "Sommerfeld_factor_at_300_K": 1.0, "coefficient_at_300_K_cm³_per_s": 8.3e-08, "cross_section_cm²": {"150 K": 1.2e-14, "450 K": 8.5e-15}, "its_activation_energy_near_300_K_eV": -0.01}}, "hole_capture": {"reaction": "C_O(-1) + h⁺ → C_O(0)", "centre": "attractive", "energy_released_eV": {"HSE06": 3.13, "DD-r²SCAN": 3.35, "HISS": 3.64, "r²SCAN": 2.15}, "barrier_on_the_curves_eV": {"HSE06": "not found, as the level stops moving", "DD-r²SCAN": "not found, as the level stops moving", "HISS": "not found, as the level stops moving", "r²SCAN": "not found, as the level stops moving"}, "emitted_light_eV": {"HSE06": 1.79, "DD-r²SCAN": 2.08, "HISS": 2.33, "r²SCAN": 1.04}, "its_width_at_0_K_eV": {"HSE06": 0.39, "DD-r²SCAN": 0.39, "HISS": 0.39, "r²SCAN": 0.39}, "absorbed_light_that_frees_the_carrier_eV": {"DD-r²SCAN": 6.75}, "no_cross_section": "The curves give none."}, "agreement_between_methods": {"the_level_lies": {"in the gap's upper half": "HSE06 and HISS", "in the gap's lower half": "DD-r²SCAN and r²SCAN"}, "the_electron's_capture_is": {"not inverted": "HSE06, HISS and r²SCAN", "inverted": "DD-r²SCAN"}, "the_hole's_capture_is": {"inverted": "HSE06, DD-r²SCAN, HISS and r²SCAN"}, "range_of_λ_among_the_hybrids_as_percent_of_its_mean": 3}, "atoms_in_HSE06": {"orbital_that_takes_the_carrier": "By Löwdin's projections at x = 0.5 and one k-point, which can make like atoms differ, it has 49% on C1 (mostly p), 14% on O1 (mostly p), 9% on Hf1 (mostly d) and 8% on Hf3 (mostly d), and 1% on the half of the atoms that is furthest from the defect.", "bonds_and_near_distances_that_change_most_Å_from_0_to_-1": ["O1–C1 1.567 → 2.743", "Hf5–O1 2.834 → 2.134", "Hf4–C1 2.686 → 3.273", "Hf3–O6 2.463 → 2.322", "Hf2–O5 2.103 → 2.218", "Hf5–O7 2.016 → 2.119"], "columns": "atom | place at x = 0, in Å from the defect's middle | move to x = 1, in Å | moments at x = 0 and 1, in μB | Bader charges likewise", "nearest_atoms": ["C1 | 0.00 0.00 0.00 | 0.49 -0.30 0.20 | 0.00 0.55 | -1.12 -1.56", "O1 | -1.53 0.34 0.07 | -0.63 0.07 0.07 | 0.00 0.04 | -1.22 -1.38", "Hf1 | 1.33 1.47 0.86 | 0.03 0.00 0.02 | 0.00 0.07 | 2.66 2.62", "Hf2 | -1.26 -1.51 0.92 | -0.01 0.19 -0.07 | 0.00 0.06 | 2.65 2.65", "Hf3 | 0.88 -1.20 -1.64 | 0.09 -0.05 -0.04 | 0.00 0.06 | 2.67 2.65", "O2 | -0.27 2.58 -0.44 | 0.03 -0.16 0.04 | 0.00 0.02 | -1.38 -1.40", "Hf4 | -1.50 1.43 -1.72 | -0.11 -0.03 0.06 | 0.00 0.01 | 2.76 2.78", "O3 | -0.74 -0.24 -2.59 | -0.01 -0.02 0.14 | 0.00 0.02 | -1.36 -1.38", "O4 | 2.97 0.37 0.10 | 0.19 0.10 0.08 | 0.00 0.02 | -1.39 -1.38", "O5 | -0.03 -2.69 2.14 | -0.05 0.01 -0.02 | 0.00 0.01 | -1.40 -1.40", "Hf5 | -3.99 1.47 0.91 | 0.09 -0.07 -0.06 | 0.00 0.01 | 2.76 2.77", "O6 | 2.62 -2.31 -2.99 | -0.02 0.01 0.02 | 0.00 0.00 | -1.39 -1.40", "O7 | -5.31 2.41 2.12 | 0.01 -0.01 -0.01 | 0.00 0.00 | -1.38 -1.40"]}, "curves_in_HSE06": {"columns": "x | Q in u½Å | the cell's energy in eV above its own minimum, of C_O(0) | of C_O(-1). Brackets mark a point that the curve leaves out, as one charge's electrons are changing their state there or before it, and a dash one that wasn't obtained.", "points": ["-0.36 | -2.12 | 2.688 | –", "-0.29 | -1.72 | 1.456 | –", "-0.21 | -1.25 | 0.610 | –", "-0.18 | -1.08 | 0.427 | (3.387)", "0.00 | 0.00 | 0.000 | (2.820)", "0.17 | 0.99 | 0.146 | 2.307", "0.33 | 1.97 | 0.392 | 1.582", "0.50 | 2.96 | 0.601 | 0.932", "0.67 | 3.94 | 0.745 | 0.438", "0.83 | 4.93 | 0.868 | 0.117", "1.00 | 5.91 | 1.048 | 0.000", "1.19 | 7.01 | 1.436 | 0.176", "1.34 | 7.90 | 2.007 | 0.638", "1.48 | 8.76 | 2.881 | 1.444", "1.62 | 9.56 | 4.128 | 2.652"]}, "host_crystal": {"primitive_cell_Å": ["0.0000 5.0301 0.0000", "0.0000 0.0000 5.0588", "5.2461 0.0000 0.0000"], "supercell_matrix": [[-2, 1, -1], [1, -2, -1], [-1, -2, 1]], "nearest_image_Å": 12.4, "means_over_directions_in_r²SCAN": {"optical_permittivity": 4.71, "static_permittivity": 21.6, "mean_longitudinal_optical_phonon_meV": 81}, "masses_of_one_band_and_valley_in_HSE06": {"electron": {"density_of_states": 1.9, "harmonic_mean": 1.8}, "hole": {"density_of_states": 3.5, "harmonic_mean": 1.9}}}, "notes_on_the_results": {"notes_with_values_in_HSE06_unless_they_name_another_method": ["At the other charge's structure C_O(0) has a lower electronic state than the one whose values are given: by 0.15 eV in HSE06 (net spin 0 μB), 0.29 eV in DD-r²SCAN (net spin 0 μB), 0.20 eV in HISS (net spin 0 μB) and 0.23 eV in r²SCAN (net spin 0 μB).", "This C_O(-1) lies 0.05 eV above the lowest that was found at that charge, which lies on site 2 of O's 2 kinds (4 Hf at a mean 2.18 Å in the crystal). The level between the two charges' lowest states, which needs a change of site, is at 3.08 eV from the valence band's edge.", "In HSE06, DD-r²SCAN, HISS and r²SCAN the level stops moving along the line before it reaches the valence band. An excited state, which an extended curve may follow, or other motions could still take it there, so this doesn't show that holes are captured slowly.", "In HSE06, DD-r²SCAN, HISS and r²SCAN an atom moves by over 0.6 Å, so one straight vibration describes the change only roughly.", "In DD-r²SCAN and HISS the carrier changes its orbital on the defect between the minima. The curves keep to one orbital, so barriers beyond that change are less sure."]}, "run_times": ["HSE06 relaxation and search for lower electronic states in our DFT code, 3 runs (144 atoms): 31 to 46 s each on one H100.", "HSE06 in our DFT code: both charges' relaxations, the points of both curves, and the searches for lower electronic states (144 atoms): 338 s on one H100.", "HSE06 relaxation of the perfect supercell, and band edges in the primitive cell, in our DFT code (144 atoms): 20 s on one H200.", "HSE06 electron–phonon couplings with the band edges in our DFT code (144 atoms): 191 s on one H100.", "DD-r²SCAN in our DFT code: both charges' relaxations, the points of both curves, and the searches for lower electronic states (144 atoms): 407 s on one H100.", "DD-r²SCAN relaxation of the perfect supercell, and band edges in the primitive cell, in our DFT code (144 atoms): 23 s on one H200.", "HISS in our DFT code: both charges' relaxations, the points of both curves, and the searches for lower electronic states (144 atoms): 406 s on one H100.", "HISS relaxation of the perfect supercell, and band edges in the primitive cell, in our DFT code (144 atoms): 46 s on one H200.", "r²SCAN in our DFT code: both charges' relaxations, the points of both curves, and the searches for lower electronic states (144 atoms): 1,481 s on 32 vCPUs (AMD EPYC 9755).", "r²SCAN relaxation of the perfect supercell, and band edges in the primitive cell, in our DFT code (144 atoms): 34 s on 32 vCPUs (AMD EPYC)."]}